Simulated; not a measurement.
{"step": "H2O* + O* → 2 OH*", "covered_by": "O*, 9 in the cell, or 8.9 a nm²", "face": "RhAl(110)", "about": "Part of a network of reactions for the thermal atomic layer deposition of RhAl on itself. The slab was cut from the crystal at rev-vdW-DF2's lattice (a = 2.990 Å), and is 6.4 Å thick, with its lowest 50% of atoms held and Al and Rh outermost. In rev-vdW-DF2 it had the lowest surface energy of 8 endings of 5 low-index faces that aren't polar, each in its smallest cell, at chemical potentials midway between those of the film's equilibria with its two neighbouring solids. In rev-vdW-DF2's tests of this slab with Cl, CO and an adatom, a finer k-mesh than the energies' moved an energy of adsorption by up to 0.04 eV (2.3%), a wider cell (where the site was the same) by 0.009 eV (0.5%), and more held layers by 0.06 eV (3.7%), where the percentages are of those energies' mean size.", "method": "Plane-wave PAW DFT in our DFT code. rev-vdW-DF2 made the structures and vibrations, from starts that learned potentials proposed, and r²SCAN+rVV10, optB88-vdW and RPBE are single points on those structures. optB88-vdW is close kin to rev-vdW-DF2, so their agreement shows little. RPBE has no dispersion, so it binds large fragments too weakly, to the slab and to each other. A star marks what is adsorbed. Energies are electronic, with no zero-point energy unless they say so. PET-MAD ran with D3 dispersion. The slab is Al32Rh32, with its lowest 32 atoms held, in a cell of 1.01 nm² by 22.5 Å, with a dipole correction. Its k-mesh is 2×2 shifted for structures and 3×3 for energies, which are extrapolated from a Gaussian smearing of 0.2 eV. Each energy had a search for lower electronic states. rev-vdW-DF2's also tested for a magnet, and the other methods have spin only where it found one. In a bond or a structure the slab's atoms are marked (s) and the layer's (l), and z is from the slab's highest atom under the layer alone. Atoms count as bonded within 1.22 times the sum of their covalent radii plus 0.1 Å, and hollows of different stacking aren't told apart. Wavenumbers are with the slab held still, so by the reduced mass the stretch of a bond to one of its atoms is too low, by up to about half where that atom is much the lighter. The layer is held still too, so the stretch of a heavy atom's bond to one of its light atoms can be several times too low. The layer's copies are spectators, and whatever the equation names is added to them. Every structure has that same count, which stay whole on the slab but are arranged anew, and its energy is taken against the layer alone, as its own search arranged it, which needn't be the lowest way. What is added can squeeze the spectators into the rest of a small cell, which can cost more than on a wide face at this coverage. Only a metal atom that is added, bare or in a complex, may bond to spectators, and not if one of its ligands is their like. Any other bond to one counts as another species, and so as another step. Whether such a layer would form, or last at a process's temperature, isn't tested here. Each reactant and product is at its lowest found, in a cell of its own with the whole layer.", "the_layer_alone_in_rev-vdW-DF2": {"copies_by_their_bonds": {"O to 2 Al and 1 Rh": 8, "O to 2 Al": 1}, "it_rebuilds_the_face": "It moves atoms of the slab by up to about 1.4 Å."}, "search": "The learned potential PET-MAD began 18 scans and 40 guesses with the bonds half made, tried tops in 64 further arrangements of the spectators, and refined the lowest. DFT tried 2 of its lowest paths, and a lower one may exist. Moves between sites, of the spectators too, are taken to be faster than the step.", "known_errors": ["Against 15 barriers of small molecules on Ru, Rh, Ir and NiAl, derived from measurements (three are those of functionals that match molecular beams, one of them RPBE), the mean absolute error was 0.41 eV (46% of the mean size) in rev-vdW-DF2, 0.50 (55%) in r²SCAN+rVV10, 0.35 (39%) in optB88-vdW and 0.16 (18%) in RPBE. On average rev-vdW-DF2 put the 7 from the gas 0.56 eV (77%) too low, the 5 splittings on the surface 0.29 eV (31%) too low and the 3 recombinations 0.28 eV (22%) too high. In rev-vdW-DF2, 29 differences between them of over 0.2 eV (0.87 on average) were 58% off, and 86% had the right sign. So rev-vdW-DF2 missed our pass mark (0.2 eV and 25%, with differences under 50% off and 85% right in sign). RPBE met it. Trends between faces are barely tested. No measured case had a halogen, a precursor or a large ligand, or was on Mo or a silicide.", "That check is of clean faces. Among spectators only two values were checked, water's binding among O on Ru and CO's barrier to burning among O on Rh (with 0.44 of a layer, against the measured 0.5), and the mean absolute error was 0.18 eV (20% of the mean size) in rev-vdW-DF2, 0.33 (37%) in r²SCAN+rVV10, 0.18 (21%) in optB88-vdW and 0.27 (30%) in RPBE. These are too few for a pass.", "A lower arrangement may exist. A fragment that is no step's reactant has seldom had such a start.", "Of 161 random states and tops on covered faces, a search twice as long from another seed found one lower by over 0.1 eV for 29 (18%), by 1.12 eV at most, and only a higher one for 25. It found one for 1 of the 2 that had none.", "In 14 random cases with no spin in the narrower cells, VASP's r²SCAN+rVV10 gave the saddles' heights over their two ends within 0.008 eV of this program's on average (1.0% of their mean size), and 0.04 eV at worst."], "outcome": "The top is a saddle that was converged on DFT's forces, with a negative curvature along its mode. DFT relaxations from its two sides gave the structures before and after it. Those could stop at 0.05 eV/Å, so either may be a shelf and no true minimum.", "top_above_the_reactants_eV": {"covered": {"rev-vdW-DF2": 0.32, "r²SCAN+rVV10": 0.46, "optB88-vdW": 0.3, "RPBE": 0.24, "range": "0.22 eV, 67% of their mean size (0.16 eV without RPBE)"}, "clean": {"rev-vdW-DF2": 0.31, "r²SCAN+rVV10": 0.34, "optB88-vdW": 0.33, "RPBE": 0.4}}, "top_above_the_products_eV": {"covered": {"rev-vdW-DF2": 0.87, "r²SCAN+rVV10": 1.29, "optB88-vdW": 0.5, "RPBE": 0.99, "range": "0.79 eV, 87% of their mean size (0.79 eV without RPBE)"}, "clean": {"rev-vdW-DF2": 0.58, "r²SCAN+rVV10": 0.67, "optB88-vdW": 0.57, "RPBE": 0.47}}, "reaction_energy_eV": {"covered": {"rev-vdW-DF2": -0.55, "r²SCAN+rVV10": -0.83, "optB88-vdW": -0.19, "RPBE": -0.75, "range": "0.64 eV, 110% of their mean size (0.64 eV without RPBE)", "signs": "agree"}, "clean": {"rev-vdW-DF2": -0.27, "r²SCAN+rVV10": -0.33, "optB88-vdW": -0.24, "RPBE": -0.06}}, "rise_of_the_top_from_the_clean_face_eV": {"rev-vdW-DF2": -0.34, "r²SCAN+rVV10": -0.42, "optB88-vdW": -0.73, "RPBE": -0.38, "range": "0.39 eV, 83% of their mean size (0.39 eV without RPBE)", "signs": "agree"}, "rates": {"about": "By transition-state theory, at kT/h over the highest in free energy of the top and the two sides, with no tunnelling, diffusion or count of equivalent paths. Where two fragments meet, a constant is per site, and is to be multiplied by both coverages. The adsorbate's atoms vibrate harmonically on a rigid slab, with imaginary modes and those under 50 cm⁻¹ raised to that, which understates the entropy of what is loosely bound. They leave out the layer's own vibrations and the entropy of its arrangements.", "°C": [200, 300, 400], "forward": {"rev-vdW-DF2_zero_point_change_to_the_top_eV": -0.15, "rev-vdW-DF2_prefactor_over_the_top_at_300_°C_per_s": "4.8e+12", "log10_rate_constant_per_s": {"rev-vdW-DF2": [10.9, 11.2, 11.5], "r²SCAN+rVV10": [9.4, 10.0, 10.4], "optB88-vdW": [11.0, 11.3, 11.6], "RPBE": [11.7, 11.9, 12.1], "range": [2.3, 1.9, 1.7], "range_without_RPBE": [1.6, 1.3, 1.2]}}, "backward": {"rev-vdW-DF2_zero_point_change_to_the_top_eV": -0.08, "rev-vdW-DF2_prefactor_over_the_top_at_300_°C_per_s": "4.1e+11", "log10_rate_constant_per_s": {"rev-vdW-DF2": [3.2, 4.7, 5.7], "r²SCAN+rVV10": [-1.3, 0.9, 2.5], "optB88-vdW": [7.2, 7.9, 8.4], "RPBE": [2.0, 3.6, 4.7], "range": [8.5, 7.0, 5.9], "range_without_RPBE": [8.5, 7.0, 5.9]}}}, "in_rev-vdW-DF2": {"apart": {"H2O*": "O to 1 Al", "O*": "O to 2 Al and 1 Rh", "OH*": "O to 1 Al"}, "along_the_path": {"before": {"eV_against_the_top_on_the_structures_mesh": -0.13, "parting_O1–H3_Å": 1.01, "forming_H3–O4_Å": 1.9, "bonded": "O to 1 Al; O to 2 Al and 1 Rh"}, "top": {"eV_against_the_top_on_the_structures_mesh": 0.0, "parting_O1–H3_Å": 1.25, "forming_H3–O4_Å": 1.24, "bonded": "O to 1 Al; O to 2 Al and 1 Rh"}, "after": {"eV_against_the_top_on_the_structures_mesh": -0.34, "parting_O1–H3_Å": 1.85, "forming_H3–O4_Å": 1.0, "bonded": "O to 1 Al; O to 1 Al and 1 Rh"}}, "at_the_top": {"bonds_to_the_slab_Å": {"O1–Al(s)": [1.86], "O4–Al(s)": [1.81, 2.02], "O4–Rh(s)": [2.34]}, "own_bonds_Å": {"O1–H2": 0.97, "O1–H3": 1.25, "H3–O4": 1.24}, "bader_charge_e": -1.6, "bader_charges_e": {"O1": -1.3, "H2": 0.57, "H3": 0.62, "O4": -1.49}, "work_function_eV": {"the_layer_alone": 5.78, "with_it": 4.9}, "wavenumbers_cm-1": "732i 166 214 286 303 428 484 637 846 1257 1483 3724", "to_the_nearest_spectators_Å": ["O1–O(l) 2.68", "O1–O(l) 2.80", "O4–O(l) 3.05"], "structure_Å": "O1 0.00 0.00 1.57; H2 0.19 0.48 2.39; H3 1.09 -0.24 1.00; O4 2.09 -0.53 0.33; Al(s) -1.48 0.50 0.55; Al(s) 3.49 0.29 -0.88; Al(s) 2.52 -2.26 0.01; Rh(s) 1.03 0.41 -1.53; O(l) -0.55 1.67 -0.45; O(l) -1.94 -1.06 -0.16; O(l) 1.18 -3.38 -0.26"}}, "notes_on_the_results": {"doubts": ["H2O*, with the layer, moves an atom of the slab by about 1.8 Å, so it doesn't simply lie on the face as that was cut.", "O*, with the layer, moves an atom of the slab by about 1.49 Å, so it doesn't simply lie on the face as that was cut.", "OH*, with the layer, moves an atom of the slab by about 1.95 Å, so it doesn't simply lie on the face as that was cut.", "The top, with the layer, moves an atom of the slab by about 1.85 Å, so it doesn't simply lie on the face as that was cut."]}, "run_times": ["a search for a fragment's layers with the learned potential PET-MAD (82 atoms): 1,553 s on 16 vCPUs (AMD EPYC).", "anneals by molecular dynamics, and relaxations with a learned potential, and not DFT (73 atoms): 100 s on one shared H100.", "relaxations with a learned potential, and not DFT (73 atoms): 2 s on one shared H100.", "rev-vdW-DF2 relaxation of a slab in our DFT code, 5 runs (73 atoms): 47 to 125 s each on 16 vCPUs (AMD EPYC, Intel Xeon).", "rev-vdW-DF2 single point on a slab in our DFT code, with a search for lower electronic states, 3 runs (73 to 77 atoms): 23 to 214 s each on 16 vCPUs (AMD EPYC, Intel Xeon).", "a search for a fragment's poses with the learned potential PET-MAD (67 atoms): 60 s on 16 vCPUs (AMD EPYC).", "a search for a step's saddles with the learned potential PET-MAD, 2 runs (68 to 77 atoms): 749 to 916 s each on 16 vCPUs (AMD EPYC).", "a search for a fragment's poses among spectators with the learned potential PET-MAD (76 atoms): 652 s on 16 vCPUs (Intel Xeon).", "rev-vdW-DF2 search for a saddle and its ends in our DFT code, with the learned potential PET-MAD choosing the steps (77 atoms): 454 s on 16 vCPUs (AMD EPYC).", "r²SCAN+rVV10 single point on a slab in our DFT code, with a search for lower electronic states, 2 runs (73 to 77 atoms): 96 to 200 s each on 16 vCPUs (AMD EPYC, Intel Xeon).", "optB88-vdW single point on a slab in our DFT code, with a search for lower electronic states, 2 runs (73 to 77 atoms): 36 to 44 s each on 16 vCPUs (AMD EPYC, Intel Xeon).", "RPBE single point on a slab in our DFT code, with a search for lower electronic states, 2 runs (73 to 77 atoms): 22 to 33 s each on 16 vCPUs (AMD EPYC).", "rev-vdW-DF2 force constants of an adsorbate by finite differences in our DFT code (77 atoms): 592 s on 16 vCPUs (Intel Xeon)."]}